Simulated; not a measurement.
{"formula": "Ta2Ru3Sn2", "space_group": "R3m", "property": "infrared spectrum", "method": {"name": "r²SCAN, from the harmonic vibrations at Γ and the Born charges", "program": "dft", "known_error": "In our tests of r²SCAN on 200 measured infrared and Raman lines of 41 crystals, half of the frequencies were within 1.6% and nine in ten within 7%, soft ones worst, but no intensity was compared with a measurement."}, "notes": ["By symmetry, the optical modes are 6A1 + 6E, seen in both Raman and infrared spectra.", "The lines are at their harmonic, transverse frequencies. Stability away from Γ wasn't calculated. Intensities are areas, averaged over directions and for a mole of the formula as it's written. A relative one has the largest as 100. Brackets give the direction of the field that is absorbed. Only the main shares of the kinetic energy are given.", "The values leave out spin–orbit coupling.", "The remaining notes are on the crystal's structure and ground state.", "In an intermetallic compound, boride, carbide or silicide of a transition metal, the gap in r²SCAN can be too wide as well as too narrow."], "caution": "Some of these results are doubtful; see the notes after them.", "values": {"infrared_active_lines": 12, "strongest_line_cm-1": 186, "its_intensity_km_per_mol": 1073, "total_intensity_km_per_mol": 5868, "highest_polar_longitudinal_frequency_cm-1": 279, "lines": [{"frequency_cm-1": 111, "symmetry": "E (⊥ c)", "relative_intensity": 8, "raman_active": true, "kinetic_energy": "Ta 59%, Ru 21%, Sn 20%"}, {"frequency_cm-1": 130, "symmetry": "E (⊥ c)", "relative_intensity": 33, "raman_active": true, "kinetic_energy": "Sn 40%, Ta 39%, Ru 21%"}, {"frequency_cm-1": 145, "symmetry": "A1 (∥ c)", "relative_intensity": 14, "raman_active": true, "kinetic_energy": "Sn 52%, Ta 41%"}, {"frequency_cm-1": 153, "symmetry": "E (⊥ c)", "relative_intensity": 69, "raman_active": true, "kinetic_energy": "Ta 52%, Sn 39%"}, {"frequency_cm-1": 157, "symmetry": "A1 (∥ c)", "relative_intensity": 25, "raman_active": true, "kinetic_energy": "Ta 84%"}, {"frequency_cm-1": 170, "symmetry": "A1 (∥ c)", "relative_intensity": 42, "raman_active": true, "kinetic_energy": "Sn 48%, Ta 29%, Ru 22%"}, {"frequency_cm-1": 186, "symmetry": "E (⊥ c)", "relative_intensity": 100, "raman_active": true, "kinetic_energy": "Ru 71%, Sn 19%"}, {"frequency_cm-1": 201, "symmetry": "A1 (∥ c)", "relative_intensity": 26, "raman_active": true, "kinetic_energy": "Ru 49%, Sn 47%"}, {"frequency_cm-1": 219, "symmetry": "E (⊥ c)", "relative_intensity": 80, "raman_active": true, "kinetic_energy": "Ru 94%"}, {"frequency_cm-1": 234, "symmetry": "A1 (∥ c)", "relative_intensity": 55, "raman_active": true, "kinetic_energy": "Ru 84%, Sn 15%"}, {"frequency_cm-1": 237, "symmetry": "E (⊥ c)", "relative_intensity": 82, "raman_active": true, "kinetic_energy": "Sn 50%, Ru 50%"}, {"frequency_cm-1": 240, "symmetry": "A1 (∥ c)", "relative_intensity": 13, "raman_active": true, "kinetic_energy": "Ru 92%"}]}, "structure": {"cell": {"a": 4.431, "c": 21.524}, "sites": [["Ta", "3a", 0, 0, 0], ["Ta", "3a", 0, 0, 0.4939], ["Ru", "3a", 0, 0, 0.1239], ["Ru", "3a", 0, 0, 0.6198], ["Ru", "3a", 0, 0, 0.8724], ["Sn", "3a", 0, 0, 0.254], ["Sn", "3a", 0, 0, 0.743]], "relaxed_in": "r²SCAN", "starting_structure": "a calculated one from the Open Quantum Materials Database"}, "ground_state": {"method": "r²SCAN", "program": "dft", "energy_above_hull_meV_per_atom": 0, "magnetic_order": "none"}, "notes_on_the_results": {"notes": ["The second strongest line, at 237 cm⁻¹, is 82% as strong as the strongest, so a small error could make them change places.", "The Born charges, as means over directions and each element's atoms, are 6.29 for Ta, −6.53 for Ru and 3.51 for Sn. A line's dipole needn't follow from the mean Born charges, since their principal values run from 4.92 to 7.74 for Ta, from −7.89 to −3.84 for Ru and from 2.57 to 4.42 for Sn."]}, "run_times": {"this_property": ["r²SCAN DFPT Γ-point phonons, permittivity and Born charges with their ground state (7 atoms, 196 k-points, further k-points of its own for the field's response): 32 s on 16 vCPUs (AMD EPYC)."]}}